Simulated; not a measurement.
{"material": "GaN with Lu on 8.33% of the cation sites, as a (0001) film at +2% biaxial strain", "wanted": "its permittivity, stiffness and piezoelectric constants", "series": ["GaN with 4 X on cation sites, in a cell of 48 formula units, as a film at +2% strain: the element X changes", "GaN with 4 Lu on cation sites, in a cell of 48 formula units, as a film: the strain changes", "GaN with n Lu on cation sites, in a cell of 48 formula units, as a film at +2% strain: the number n changes"], "method": "Plane-wave PAW DFT in our DFT code, at 0 K, in a neutral periodic cell of 48 formula units, Ga44Lu4N48, with a smooth cutoff centred at 570 eV (510 in HSE06). Structures were searched with the learned potential PET-MAD, and relaxed on the forces of r²SCAN+rVV10. The cations are in one fixed quasi-random arrangement. The film is a bulk cell with no surfaces, whose plane is held at this strain from the same composition's stress-free wurtzite phase (positive is tensile). Its height is free. Values in r²SCAN, PBEsol and LDA are each relaxed again in that functional, on its own lattice. Gaps are between the last filled and the first empty level on four k-points that include Γ, after a search for lower electronic states, and HSE06's are on the r²SCAN+rVV10 structures. Optical permittivities and Born charges are by perturbation theory, on k-points that our DFT code refines. The ions' harmonic response, the stiffness and the Berry phases are by finite differences on a shifted 2×2×2 k-mesh.", "definitions": "Permittivities are relative and at fixed strain, stiffnesses are at fixed field, and piezoelectric constants are the proper ones. All are those of one domain, with no part from moving walls, hopping defects or a change of phase. Axis 3 is c, from a cation to the anion that it bonds along c, and the tensors are averaged about it. d33f = e33/C33 and e31f = e31 − e33·C13/C33 are a clamped film's, kt² = e33²/(e33² + ε₀·ε33·C33), and the sound speed is the longitudinal one at open circuit. Stiffnesses are the slopes of the stress in the strained state, and C13 is that of σ3. The effective polar frequency is that at which one vibration with all the Born charges' strength would give the ions' part of the permittivity. The shifts are means along axis 3, for a field or a strain along it, and linearity is tested only there. Coordinations are Hoppe's effective ones.", "known_errors": ["Mean errors of r²SCAN+rVV10 against measurements at room temperature, with marks that were set beforehand: undoped wurtzites' stiffness, 5% on 15 values (mark 10%); undoped wurtzites' piezoelectric constants, 17% on 6 values (mark 20%); undoped wurtzites' static permittivity, 8% on 5 values (mark 15%); d33 in wurtzite alloys other than AlScN, 57% on 4 values (mark 30%), which misses; their gain in d33, 37% on 6 changes with doping (mark 50%); wurtzites' optical permittivity, 12% on 11 values (mark 10%) and 37% on 5 changes with doping (mark 50%), which misses.", "For GaN alone, the sizes were off by these amounts: static permittivity +0 to +1% (2 values); stiffness −2 to +5% (5 values); optical permittivity +1% (1 value).", "Most alloys' measured values are films' or resonators', and laboratories differ by up to about half, so that error may not all be the method's. Strained films, GaN's piezoelectric constants and hosts other than AlN, GaN and ZnO weren't checked against measurements.", "Against denser k-meshes, in three alloys, the semilocal permittivities, stiffnesses and e33 moved by 0.2% at most, and the shears' e by under 2%.", "In 8 polar cells VASP, along our DFT code's patterns of shifts, differed on average by 12.6% in the ions' part of ε33, 1.2% in e33 and 0.3% in C33.", "In 12 nitride alloys, the standard deviation between two or three quasi-random arrangements was 0 to 8% in e33, 1 to 12% in d33f and 0 to 5% in ε33."], "phases": {"wurtzite": {"static_permittivity_33": {"r²SCAN+rVV10": 11.64, "r²SCAN": 11.7, "PBEsol": 12.35, "LDA": 11.86}, "static_permittivity_11": {"r²SCAN+rVV10": 10.45, "r²SCAN": 10.54, "PBEsol": 11.06, "LDA": 10.62}, "optical_permittivity_33": {"r²SCAN+rVV10": 5.72, "r²SCAN": 5.71, "PBEsol": 6.27, "LDA": 6.05}, "optical_permittivity_11": {"r²SCAN+rVV10": 5.68, "r²SCAN": 5.68, "PBEsol": 6.19, "LDA": 5.99}, "e33_C_per_m2": {"r²SCAN+rVV10": 1.39, "r²SCAN": 1.32, "PBEsol": 1.35, "LDA": 1.42}, "e31_C_per_m2": {"r²SCAN+rVV10": -0.33, "r²SCAN": -0.29, "PBEsol": -0.31, "LDA": -0.35}, "e15_C_per_m2": {"r²SCAN+rVV10": -0.19, "r²SCAN": -0.16, "PBEsol": -0.18, "LDA": -0.2}, "d33f_pm_per_V": {"r²SCAN+rVV10": 4.55, "r²SCAN": 4.35, "PBEsol": 4.69, "LDA": 4.63}, "e31f_C_per_m2": {"r²SCAN+rVV10": -0.78, "r²SCAN": -0.71, "PBEsol": -0.76, "LDA": -0.83}, "thickness_coupling_kt2_percent": {"r²SCAN+rVV10": 5.8, "r²SCAN": 5.2, "PBEsol": 5.5, "LDA": 5.9}, "C33_GPa": {"r²SCAN+rVV10": 305, "r²SCAN": 303, "PBEsol": 288, "LDA": 307}, "C11_GPa": {"r²SCAN+rVV10": 301, "r²SCAN": 297, "PBEsol": 284, "LDA": 303}, "C12_GPa": {"r²SCAN+rVV10": 111, "r²SCAN": 106, "PBEsol": 104, "LDA": 113}, "C13_GPa": {"r²SCAN+rVV10": 100, "r²SCAN": 96, "PBEsol": 94, "LDA": 102}, "C44_GPa": {"r²SCAN+rVV10": 93, "r²SCAN": 94, "PBEsol": 88, "LDA": 92}, "sound_speed_along_c_km_per_s": {"r²SCAN+rVV10": 7.11, "r²SCAN": 7.09, "PBEsol": 6.91, "LDA": 7.06}, "gap_eV": {"r²SCAN+rVV10": 2.1, "r²SCAN": 2.1, "PBEsol": 1.66, "LDA": 1.89, "HSE06": 2.96}, "lattice_constants_A": {"r²SCAN+rVV10": [3.286, 5.138], "r²SCAN": [3.293, 5.151], "PBEsol": [3.29, 5.148], "LDA": [3.259, 5.101]}, "what_explains_them_in_r²SCAN+rVV10": {"c_over_a": 1.564, "mean_u": 0.3847, "least_and_most_buckling_of_a_column_A": [0.47, 0.63], "volume_per_cation_site_A3": 24.02, "density_g_per_cm3": 6.395, "by_element": {"Ga": {"coordination": 4.0, "bond_A": 1.969, "bader_charge_e": 1.65, "born_charge_11_33_e": [2.68, 2.79], "shift_against_N_pm_per_MV_per_cm": 0.26, "shift_against_N_pm_per_percent_of_strain": 0.94}, "Lu": {"coordination": 4.0, "bond_A": 2.168, "bader_charge_e": 1.97, "born_charge_11_33_e": [2.78, 3.3], "shift_against_N_pm_per_MV_per_cm": 0.46, "shift_against_N_pm_per_percent_of_strain": 3.07}, "N": {"coordination": 3.9, "bond_A": 1.978, "bader_charge_e": -1.68, "born_charge_11_33_e": [-2.69, -2.83]}}, "mean_stress_in_the_plane_GPa": 7.4, "effective_polar_frequency_11_33_per_cm": [515, 486], "ions'_part_of_the_permittivity_33": {"linear": 5.91, "between fields of ±1 MV/cm": 5.91}, "with_the_ions_clamped": {"e33_C_per_m2": -0.77, "C33_GPa": 404}, "ions'_part_of_e33_C_per_m2": {"linear": 2.16, "between strains of ±0.5%": 2.16}}}}, "changes": {"from": "GaN with Lu on 8.33% of the cation sites, as a (0001) film at 0% biaxial strain", "the wurtzite phase's static permittivity along c": {"r²SCAN+rVV10": 0.53, "r²SCAN": 0.5, "PBEsol": 0.59, "LDA": 0.58, "methods_agree_on_the_sign": "yes"}, "the wurtzite phase's e33, in C/m²": {"r²SCAN+rVV10": 0.36, "r²SCAN": 0.35, "PBEsol": 0.37, "LDA": 0.37, "methods_agree_on_the_sign": "yes"}, "the wurtzite phase's d33 with its plane clamped, in pm/V": {"r²SCAN+rVV10": 1.52, "r²SCAN": 1.5, "PBEsol": 1.65, "LDA": 1.6, "methods_agree_on_the_sign": "yes"}, "the wurtzite phase's thickness coupling kt², in %": {"r²SCAN+rVV10": 2.7, "r²SCAN": 2.5, "PBEsol": 2.7, "LDA": 2.8, "methods_agree_on_the_sign": "yes"}, "the wurtzite phase's C33, in GPa": {"r²SCAN+rVV10": -37, "r²SCAN": -36, "PBEsol": -36, "LDA": -39, "methods_agree_on_the_sign": "yes"}}, "r²SCAN+rVV10_structure_of_the_wurtzite_phase": {"cell_A": [[9.857, 0.0, 0.0], [0.0, 11.382, 0.0], [0.0, 0.0, 10.276]], "fractional_positions": {"Ga": "0.9995 0.0018 0.0002; 0.1654 0.2503 0.9990; 0.0011 0.1665 0.2512; 0.1582 0.4145 0.2479; 0.9946 0.9996 0.5014; 0.1609 0.2516 0.5015; 0.9999 0.1672 0.7502; 0.1640 0.4187 0.7526; 0.9988 0.5005 0.0002; 0.1649 0.7496 0.9999; 0.0025 0.6673 0.2513; 0.1596 0.9154 0.2476; 0.9940 0.4983 0.5014; 0.1596 0.7533 0.5016; 0.0002 0.6659 0.7499; 0.1640 0.9167 0.7545; 0.3323 0.0003 0.0038; 0.5002 0.2476 0.0031; 0.3303 0.1719 0.2486; 0.5060 0.4085 0.2519; 0.5056 0.2450 0.4986; 0.3316 0.1615 0.7529; 0.3321 0.5009 0.0086; 0.4955 0.7528 0.9964; 0.3293 0.6775 0.2492; 0.5022 0.9193 0.2478; 0.5055 0.7529 0.5046; 0.3285 0.6694 0.7511; 0.5004 0.9172 0.7532; 0.6681 0.0001 0.0001; 0.8342 0.2487 0.0006; 0.6693 0.1641 0.2503; 0.8356 0.4106 0.2509; 0.6733 0.9979 0.5007; 0.8336 0.2487 0.5006; 0.6688 0.1607 0.7505; 0.8382 0.4161 0.7515; 0.6681 0.4947 0.0008; 0.8393 0.7532 0.9987; 0.8380 0.9201 0.2506; 0.6767 0.5002 0.5027; 0.8344 0.7504 0.5032; 0.6716 0.6697 0.7537; 0.8356 0.9173 0.7511", "Lu": "0.3324 0.9998 0.4900; 0.4999 0.4145 0.7440; 0.3289 0.5038 0.4795; 0.6671 0.6673 0.2405", "N": "0.0002 0.0039 0.1896; 0.1642 0.2508 0.1886; 0.9984 0.1643 0.4424; 0.1448 0.4096 0.4355; 0.0001 0.0015 0.6927; 0.1670 0.2506 0.6936; 0.0000 0.1670 0.9405; 0.1666 0.4176 0.9450; 0.9967 0.5013 0.1901; 0.1635 0.7503 0.1891; 0.9981 0.6638 0.4428; 0.1465 0.9116 0.4358; 0.0000 0.4997 0.6925; 0.1633 0.7528 0.6928; 0.0006 0.6657 0.9399; 0.1655 0.9167 0.9455; 0.3305 0.0024 0.1991; 0.5009 0.2448 0.1928; 0.3312 0.1848 0.4368; 0.5188 0.4097 0.4461; 0.3306 0.9962 0.7011; 0.5004 0.2302 0.6877; 0.3325 0.1664 0.9444; 0.4969 0.4157 0.9544; 0.3333 0.5012 0.2058; 0.4850 0.7600 0.1836; 0.3327 0.6908 0.4381; 0.5192 0.9117 0.4368; 0.3184 0.5082 0.6901; 0.5005 0.7500 0.6967; 0.3311 0.6661 0.9428; 0.5001 0.9193 0.9433; 0.6694 0.9996 0.1899; 0.8356 0.2464 0.1914; 0.6708 0.1625 0.4406; 0.8342 0.4136 0.4412; 0.6692 0.9961 0.6922; 0.8328 0.2493 0.6918; 0.6673 0.1664 0.9418; 0.8348 0.4145 0.9416; 0.6695 0.4829 0.1890; 0.8505 0.7595 0.1872; 0.6687 0.6657 0.4511; 0.8345 0.9150 0.4415; 0.6837 0.5077 0.6925; 0.8364 0.7525 0.6943; 0.6677 0.6668 0.9494; 0.8344 0.9184 0.9408"}}, "run_times": ["one phase's search with PET-MAD, and its r²SCAN+rVV10 relaxations in our DFT code (96 atoms): 175 s on 4 vCPUs (AMD EPYC).", "one phase's search with PET-MAD, and its r²SCAN+rVV10 relaxations in our DFT code (96 atoms): 116 s on 8 vCPUs (AMD EPYC).", "one phase's r²SCAN+rVV10 relaxations in our DFT code as a clamped film, with starts and steps from PET-MAD (96 atoms): 116 s on 8 vCPUs (Intel Xeon).", "r²SCAN+rVV10 relaxations and responses to fields and strains, for 1 phase, in our DFT code (96 atoms): 10,561 s on 16 vCPUs (AMD EPYC 9755).", "the phases relaxed again in r²SCAN, in our DFT code, with steps from PET-MAD (96 atoms): 77 s on 8 vCPUs (AMD EPYC).", "r²SCAN relaxations and responses to fields and strains, for 1 phase, in our DFT code (96 atoms): 4,888 s on 16 vCPUs (AMD EPYC).", "the phases relaxed again in PBEsol, in our DFT code, with steps from PET-MAD (96 atoms): 258 s on 8 vCPUs (Intel Xeon).", "PBEsol relaxations and responses to fields and strains, for 1 phase, in our DFT code (96 atoms): 4,067 s on 16 vCPUs (Intel Xeon 6975P-C).", "the phases relaxed again in LDA, in our DFT code, with steps from PET-MAD (96 atoms): 133 s on 8 vCPUs (Intel Xeon).", "LDA relaxations and responses to fields and strains, for 1 phase, in our DFT code (96 atoms): 4,083 s on 16 vCPUs (AMD EPYC).", "HSE06 single points in our DFT code, with a search for lower electronic states (96 atoms): 255 s on 16 vCPUs (AMD EPYC)."]}